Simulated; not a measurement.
{"formula": "Cs2TmLuO4", "space_group": "P-3m1", "property": "refractive index and optical absorption", "method": {"name": "r²SCAN by independent particles, moved to HSE06's gap, without excitons, local fields, phonons or spin–orbit coupling", "program": "our DFT code", "known_error": "We have no test with 4f electrons held in the core, and in our tests on 54 other crystals with direct gaps over 1.2 eV, it missed the refractive index measured below the gap by 3% on average."}, "notes": ["The 4f electrons of Tm are held in the core, so every transition from or to them is missing, and the real crystal can absorb light below these onsets.", "r²SCAN puts lutetium's filled 4f level too high, so it may form the valence top here or mix into it, where a real crystal's doesn't.", "The remaining notes are on the crystal's structure and ground state.", "Tm is calculated as trivalent, with its 4f electrons held in the core, so their moment and levels are left out. Its PAW file is pslibrary's, regenerated with an added f projector that was set by agreement with VASP.", "Tm's empty 4f level may really lie below the conduction band, and narrow the gap.", "The gap in r²SCAN is usually too narrow, unless a real 4f level lies inside it."], "values": {"refractive_index_at_long_wavelengths": 1.93, "electronic_permittivity": 3.72, "refractive_index_at_589_nm": 1.96, "refractive_index_at_589_nm_by_polarisation": {"across c": 1.98, "along c": 1.94}, "birefringence_at_long_wavelengths": 0.042, "birefringence_at_589_nm": 0.041, "abbe_number": 39, "onset_of_direct_absorption_at_1_per_μm_eV": 4.46, "onset_above_band_gap_eV": 0.41, "onset_of_direct_absorption_at_10_per_μm_eV": 5.75, "direct_absorption_at_589_nm_per_μm": 0, "efficiency_of_an_ideal_solar_cell_0.5_μm_thick_by_direct_absorption_percent": 0.0}, "structure": {"cell": {"a": 3.467, "c": 13.598}, "sites": [["Cs", "2d", "1/3", "2/3", 0.2501], ["Tm", "1a", 0, 0, 0], ["Lu", "1b", 0, 0, 0.5], ["O", "2d", "1/3", "2/3", 0.581], ["O", "2d", "1/3", "2/3", 0.919]], "relaxed_in": "r²SCAN", "starting_structure": "a calculated one from the Open Quantum Materials Database"}, "ground_state": {"method": "r²SCAN", "program": "our DFT code", "energy_above_hull_meV_per_atom": 4, "magnetic_order_without_4f_moments": "none"}, "notes_on_the_results": {"notes": ["Every transition is moved up by 1.00 eV, which makes the least direct gap 4.43 eV, as in HSE06. The band gap in HSE06 is 4.06 eV, and without phonons nothing is absorbed between the two.", "The transition across r²SCAN's least direct gap, at M, is weak: its Kane energy 2|p|²/m is 0.50 eV, as a mean over polarisations (0.02 across c and 1.5 along c). The first transition at that point whose mean Kane energy is 1 eV or more lies 2.02 eV higher.", "Some polarisation reaches 1 per μm at 4.43 eV, and at 4.75 eV all of them do, a spread of 0.32 eV. By axis, it is first reached at 4.75 eV across c and 4.43 eV along c.", "Up to 11 eV, the mean ε₂, smoothed by 0.1 eV, has peaks of 3.9 at 8.1 eV and 4.1 at 9.4 eV.", "The onsets share the error of HSE06's gap. In our tests on crystals other than halides to which it gave 4 to 6 eV, HSE06 missed 14 measured band gaps by 0.4 eV on average, nearly always too narrow, and 28 edges of absorption by as much, either way."]}, "run_times": {"this_property": ["Our DFT code, HSE06 single point with band energies (8 atoms, 36 k-points, bands at 2 k-points): 30 s on 16 vCPUs (Intel Xeon).", "Our DFT code, r²SCAN single point with independent-particle optics (8 atoms, 144 k-points, 78 bands, k·p interpolation between the k-points): 55 s on 4 vCPUs (Intel Xeon).", "Our DFT code, r²SCAN single point with independent-particle optics (8 atoms, 144 k-points, 1 k-point for the optics, 25 empty bands): 11 s on 4 vCPUs (Intel Xeon).", "Together these used 12 vCPU-minutes."]}}